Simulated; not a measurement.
{"formula": "BaV2F12", "space_group": "C2", "property": "dielectric response", "method": {"name": "r²SCAN perturbation theory for the field, and r²SCAN+rVV10 finite displacements for the vibrations, at 0 K", "program": "dft", "known_error": "In our tests against measurements, in r²SCAN, electronic permittivities under 5, in transition metals' compounds, were typically 10% off (4 crystals), and static ones under 20 were 4% off (85, mostly measured at room temperature)."}, "notes": ["The indices and the reflectance, at normal incidence, hold well below the gap and above the vibrations, and the polarisability is by Clausius and Mossotti's relation. A single permittivity is a mean over directions, and the single index and the reflectance follow from the mean electronic permittivity. The principal indices are listed lowest first, and the birefringence is their spread.", "Tensors have x along a and y in the plane of a and b, and a Born tensor is that of the atom at its site's listed position, with a row for each direction of the field. An element's sites are numbered in the structure's order.", "The listed frequencies are harmonic, at Γ and transverse, with each degenerate set given once. Stability away from Γ wasn't calculated.", "The static permittivity is for a cell that keeps its shape, so it leaves out any part from a piezoelectric strain.", "The remaining notes are on the crystal's structure and ground state.", "The gap of a halide in r²SCAN+rVV10 is typically 25 to 35% too narrow, by our tests."], "caution": "Some of these results are doubtful; see the notes after them.", "values": {"static_permittivity": 5.75, "electronic_permittivity": 2.5, "ionic_permittivity": 3.24, "refractive_index": 1.58, "principal_refractive_indices": [1.578, 1.581, 1.585], "birefringence": 0.007, "reflectance_below_the_gap": 0.051, "electronic_polarisability_Å3_per_formula_unit": 16.7, "static_permittivity_tensor": [[5.83, 0, -0.04], [0, 6.5, 0], [-0.04, 0, 4.9]], "electronic_permittivity_tensor": [[2.5, 0, 0], [0, 2.51, 0], [0, 0, 2.49]], "born_charges_e": [{"site": "Ba", "mean": 2.71, "tensor": [[2.59, 0, 0.06], [0, 2.92, 0], [-0.06, 0, 2.62]]}, {"site": "V", "mean": 4.57, "tensor": [[4.62, -0.02, -0.04], [0.16, 4.49, -0.02], [-0.02, 0.1, 4.61]]}, {"site": "F1", "mean": -1.15, "tensor": [[-1.12, -0.42, 0.4], [-0.39, -1.26, 0.63], [0.33, 0.55, -1.08]]}, {"site": "F2", "mean": -0.83, "tensor": [[-0.63, 0.41, 0.26], [0.4, -1.1, -0.4], [0.33, -0.53, -0.76]]}, {"site": "F3", "mean": -0.99, "tensor": [[-1.41, 0.68, -0.1], [0.66, -0.95, 0.11], [0.03, 0.02, -0.62]]}, {"site": "F4", "mean": -0.85, "tensor": [[-0.65, -0.24, -0.45], [-0.2, -0.52, -0.35], [-0.52, -0.43, -1.38]]}, {"site": "F5", "mean": -1.13, "tensor": [[-0.86, -0.01, -0.42], [-0.05, -1.07, 0.38], [-0.34, 0.3, -1.45]]}, {"site": "F6", "mean": -0.98, "tensor": [[-1.25, -0.58, 0.32], [-0.56, -1.05, 0.37], [0.21, 0.27, -0.63]]}], "infrared_active_frequencies_cm-1": [47, 60, 72, 84, 92, 99, 99, 114, 114, 117, 128, 149, 164, 170, 187, 195, 205, 210, 285, 289, 294, 298, 304, 317, 328, 345, 349, 356, 358, 361, 434, 454, 496, 518, 632, 649, 654, 661, 730, 742, 747, 802], "permittivity_that_each_adds": [0.03, 0.08, 0.34, 0.47, 0.09, 0.02, 0.06, 0.22, 0.0, 0.27, 0.0, 0.17, 0.03, 0.0, 0.01, 0.02, 0.0, 0.0, 0.14, 0.1, 0.04, 0.02, 0.08, 0.0, 0.07, 0.0, 0.02, 0.0, 0.04, 0.09, 0.08, 0.05, 0.1, 0.02, 0.07, 0.07, 0.17, 0.02, 0.05, 0.09, 0.1, 0.0], "other_optical_frequencies_cm-1": [], "highest_polar_longitudinal_frequency_cm-1": 807}, "structure": {"cell": {"a": 4.798, "b": 9.317, "c": 9.569, "beta": 100.89}, "sites": [["Ba", "2a", 0, 0, 0], ["V", "4c", 0.0091, 0.3045, 0.7324], ["F", "4c", 0.0845, 0.4492, 0.1508], ["F", "4c", 0.1315, 0.1642, 0.6443], ["F", "4c", 0.1946, 0.9138, 0.281], ["F", "4c", 0.2116, 0.3752, 0.4126], ["F", "4c", 0.2343, 0.2402, 0.9044], ["F", "4c", 0.2412, 0.6986, 0.787]], "relaxed_in": "r²SCAN+rVV10", "starting_structure": "a guess, made by putting other elements into another crystal's structure, and relaxing or resizing it with learned potentials"}, "ground_state": {"method": "r²SCAN+rVV10", "program": "dft", "energy_above_hull_meV_per_atom": 0, "magnetic_order": "none"}, "notes_on_the_results": {"notes": ["Light that passes straight through the layers has indices of 1.580 and 1.585, which differ by 0.005.", "For a field straight across the layers the static permittivity is 4.90. Of the 3.24 that the ions add to the mean permittivity, 0.47 comes from the vibration at 84 cm⁻¹ (kinetic energy 59% F and 36% Ba), 0.34 from that at 72 cm⁻¹ (69% F and 28% Ba) and 0.27 from that at 117 cm⁻¹ (68% F and 27% Ba). The polar vibrations' mean frequency, weighted by what each adds and taken over inverse squares, is 119 cm⁻¹. That leaves out those under 60 cm⁻¹, which together add only 0.03.", "The lowest optical vibration's kinetic energy is 68% F and 27% V, and the highest one's 65% F and 35% V.", "The stiffness against its softest strain is too small, or too uncertain, to tell whether the structure is mechanically stable.", "The remaining notes are on the crystal's structure and ground state.", "The crystal's relaxation began in space group P1 with 15 atoms in the primitive cell, and ended within 0.03 Å of the higher symmetry of space group C2."]}, "run_times": {"this_property": ["r²SCAN+rVV10 finite-difference Γ-point phonons with their ground state (15 atoms, 60 k-points): 3.0 min on 16 vCPUs (AMD EPYC).", "r²SCAN DFPT permittivity and Born charges with their ground state (15 atoms, 60 k-points, further k-points of its own for the field's response): 21 s on 16 vCPUs (AMD EPYC).", "Together these used 54 vCPU-minutes."]}}